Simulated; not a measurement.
{"fragment": "SiCl4", "formula": "SiCl4", "covered_by": "(CH3)3CN*, 4 in the cell, or 2.4 a nm²", "face": "tetragonal MoSi₂(112)", "about": "Part of a network of reactions for the thermal atomic layer deposition of MoSi2 on itself. The slab was cut from the crystal at rev-vdW-DF2's lattice (a = 3.215, c = 7.867 Å), and is 8.3 Å thick, with its lowest 57% of atoms held and Si outermost. In rev-vdW-DF2 it had the lowest surface energy of 19 endings of 9 low-index faces that aren't polar, each in its smallest cell, at chemical potentials midway between those of the film's equilibria with its two neighbouring solids. In rev-vdW-DF2's tests of this slab with Cl, CO and an adatom, a finer k-mesh than the energies' moved an energy of adsorption by up to 0.02 eV (1.8%), a wider cell (where the site was the same) by 0.03 eV (2.3%), and more held layers by 0.09 eV (7.4%), where the percentages are of those energies' mean size. Its outer atoms shift off their symmetric places, in patterns that lie within 0.02 eV a cell of one another. The film is taken to be this form of the crystal, though it may grow in another, or be amorphous.", "method": "Plane-wave PAW DFT in our DFT code. rev-vdW-DF2 made the structures and vibrations, from starts that learned potentials proposed, and r²SCAN+rVV10, optB88-vdW and RPBE are single points on those structures. optB88-vdW is close kin to rev-vdW-DF2, so their agreement shows little. RPBE has no dispersion, so it binds large fragments too weakly, to the slab and to each other. A star marks what is adsorbed. Energies are electronic, with no zero-point energy unless they say so. PET-MAD ran with D3 dispersion. The slab is Mo32Si80, with its lowest 64 atoms held, in a cell of 1.65 nm² by 30 Å, with a dipole correction. Its k-mesh is 2×2 shifted for structures and 2×2 shifted for energies, which are extrapolated from a Gaussian smearing of 0.2 eV. Each energy had a search for lower electronic states. rev-vdW-DF2's also tested for a magnet, and the other methods have spin only where it found one. In a bond or a structure the slab's atoms are marked (s) and the layer's (l), and z is from the slab's highest atom under the layer alone. Atoms count as bonded within 1.22 times the sum of their covalent radii plus 0.1 Å, and hollows of different stacking aren't told apart. Wavenumbers are with the slab held still, so by the reduced mass the stretch of a bond to one of its atoms is too low, by up to about half where that atom is much the lighter. The layer is held still too, so the stretch of a heavy atom's bond to one of its light atoms can be several times too low. The layer's copies are spectators, and whatever the equation names is added to them. Every structure has that same count, which stay whole on the slab but are arranged anew, and its energy is taken against the layer alone, as its own search arranged it, which needn't be the lowest way. What is added can squeeze the spectators into the rest of a small cell, which can cost more than on a wide face at this coverage. Only a metal atom that is added, bare or in a complex, may bond to spectators, and not if one of its ligands is their like. Any other bond to one counts as another species, and so as another step. Whether such a layer would form, or last at a process's temperature, isn't tested here.", "the_layer_alone_in_rev-vdW-DF2": {"copies_by_their_bonds": {"N to 1 Mo and 2 Si": 4}}, "known_errors": ["Against 9 binding energies of H, O and small molecules on Ru, Rh and Ir, derived from measurements, the mean absolute error was 0.33 eV (29% of the mean size) in rev-vdW-DF2, 0.49 (43%) in r²SCAN+rVV10, 0.33 (29%) in optB88-vdW and 0.29 (25%) in RPBE. In rev-vdW-DF2, all of them were too strong. RPBE's error is mostly that of NH₃ and two alkanes, which it binds too weakly or not at all. In rev-vdW-DF2, 7 differences between them of over 0.2 eV (0.61 on average) were 25% off, and 100% had the right sign. So rev-vdW-DF2 missed our pass mark (0.2 eV and 25%, with differences under 50% off and 85% right in sign). Trends between faces are barely tested. No measured case had a halogen, a precursor or a large ligand, or was on Mo or a compound.", "That check is of clean faces. Among spectators only two values were checked, water's binding among O on Ru and CO's barrier to burning among O on Rh (with 0.44 of a layer, against the measured 0.5), and the mean absolute error was 0.18 eV (20% of the mean size) in rev-vdW-DF2, 0.33 (37%) in r²SCAN+rVV10, 0.18 (21%) in optB88-vdW and 0.27 (30%) in RPBE. These are too few for a pass.", "A lower arrangement may exist. A fragment that is no step's reactant has seldom had such a start.", "Of 161 random states and tops on covered faces, a search twice as long from another seed found one lower by over 0.1 eV for 29 (18%), by 1.12 eV at most, and only a higher one for 25. It found one for 1 of the 2 that had none.", "In 14 random cases with no spin in the narrower cells, VASP's r²SCAN+rVV10 gave the saddles' heights over their two ends within 0.008 eV of this program's on average (1.0% of their mean size), and 0.04 eV at worst."], "search": "The learned potential PET-MAD relaxed 56 starts, and then 48 changes to the lowest. The starts brought the free molecule down onto the layer or into a hole in it, or took its poses from the clean face, so a lower form may lie behind a barrier. Another learned potential relaxed the lowest again. DFT relaxed 4 of the proposed structures.", "reaction": "SiCl4(g) → SiCl4*", "its_energy_eV": {"covered": {"rev-vdW-DF2": -0.4, "r²SCAN+rVV10": -0.41, "optB88-vdW": -0.57, "RPBE": 0.32, "range": "0.89 eV, 209% of their mean size (0.17 eV without RPBE)", "signs": "differ, but only by RPBE's"}, "clean": {"rev-vdW-DF2": -0.41, "r²SCAN+rVV10": -0.42, "optB88-vdW": -0.52, "RPBE": 0.23}}, "rise_from_the_clean_face_eV": {"rev-vdW-DF2": 0.0, "r²SCAN+rVV10": 0.01, "optB88-vdW": -0.05, "RPBE": 0.09, "range": "0.14 eV, of values near zero (0.06 eV without RPBE)", "signs": "differ, but only by RPBE's"}, "in_rev-vdW-DF2": {"bonded": "it lies clear of the slab", "bonded_on_the_clean_face": "no bond to the slab", "bonds_to_the_slab_Å": "none, and the nearest contact is 3.59 Å", "own_bonds_Å": {"Cl1–Si2": 2.04, "Si2–Cl3": 2.03, "Si2–Cl4": 2.04, "Si2–Cl5": 2.04}, "bader_charge_e": -0.03, "bader_charges_e": {"Cl1": -0.72, "Si2": 2.85, "Cl3": -0.72, "Cl4": -0.72, "Cl5": -0.72}, "work_function_eV": {"the_layer_alone": 3.35, "with_it": 3.45}, "wavenumbers_cm-1": "11 16 23 29 49 57 141 142 203 207 208 384 580 581 587", "to_the_nearest_spectators_Å": ["Cl3–H(l) 2.87", "Cl3–H(l) 2.96", "Cl3–H(l) 2.97"], "structure_Å": "Cl1 0.00 0.00 6.22; Si2 1.27 -1.35 5.36; Cl3 0.93 -1.45 3.35; Cl4 0.95 -3.19 6.18; Cl5 3.19 -0.78 5.71; H(l) 2.53 0.77 2.47; H(l) -1.46 -2.23 1.78; H(l) 3.46 -2.10 1.96"}, "notes": ["Some of the clean face's values are from a cell of another width."], "run_times": ["a search for a fragment's layers with the learned potential PET-MAD (224 atoms): 6,146 s on 16 vCPUs (AMD EPYC).", "anneals by molecular dynamics, and relaxations with a learned potential, and not DFT (168 atoms): 145 s on one shared H100.", "relaxations with a learned potential, and not DFT, 2 runs (168 to 173 atoms): 2 to 3 s each on one shared H100.", "rev-vdW-DF2 relaxation of a slab in our DFT code, 6 runs (168 to 173 atoms): 158 to 544 s each on 16 vCPUs (AMD EPYC, Intel Xeon).", "rev-vdW-DF2 single point on a slab in our DFT code, with a search for lower electronic states, 4 runs (168 to 173 atoms): 95 to 506 s each on 16 vCPUs (AMD EPYC, Intel Xeon).", "a search for a fragment's poses with the learned potential PET-MAD (117 atoms): 539 s on 16 vCPUs (Intel Xeon).", "a search for a fragment's poses among spectators with the learned potential PET-MAD (173 atoms): 910 s on 16 vCPUs (Intel Xeon).", "r²SCAN+rVV10 single point on a slab in our DFT code, with a search for lower electronic states, 2 runs (168 to 173 atoms): 152 to 254 s each on 16 vCPUs (AMD EPYC).", "optB88-vdW single point on a slab in our DFT code, with a search for lower electronic states, 2 runs (168 to 173 atoms): 49 to 66 s each on 16 vCPUs (AMD EPYC).", "RPBE single point on a slab in our DFT code, with a search for lower electronic states, 2 runs (168 to 173 atoms): 80 to 81 s each on 16 vCPUs (Intel Xeon).", "rev-vdW-DF2 force constants of an adsorbate by finite differences in our DFT code (173 atoms): 2,242 s on 16 vCPUs (Intel Xeon)."]}